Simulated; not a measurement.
{"formula": "La2(HPO3)3·H2O", "space_group": "C2/c", "property": "band gap", "method": {"name": "HSE06, without phonons or spin–orbit coupling, but for the values that name the coupling", "program": "dft"}, "notes": ["HSE06's band edges were sought on its k-mesh, at points where the ground state's bands lie at or near their edges, and where its own levels pointed to a narrower gap. So a place that symmetry doesn't fix is usually taken from those bands, and is only rough.", "Coordinates of k are in the reciprocal axes of the conventional cell."], "values": {"band_gap_eV": 7.24, "gap_type": "indirect, but nearly direct", "valence_top_at": "near k = (1, 0.15, 0)", "conduction_bottom_at": "near k = (1, 0.33, 0)", "least_direct_gap_eV": 7.25, "least_direct_gap_at": "near k = (1, 0.33, 0)", "band_gap_with_spin_orbit_eV": 7.22}, "structure": {"cell": {"a": 20.885, "b": 6.71, "c": 14.149, "beta": 101.34}, "sites": [["La", "8f", 0.1132, 0.116, 0.1555], ["La", "8f", 0.2167, 0.0004, 0.9159], ["H", "8f", 0.0036, 0.4034, 0.1759], ["H", "8f", 0.0328, 0.2676, 0.8621], ["H", "8f", 0.0609, 0.4437, 0.673], ["H", "8f", 0.092, 0.4125, 0.4642], ["H", "8f", 0.1719, 0.366, 0.7579], ["P", "8f", 0.0598, 0.0775, 0.8822], ["P", "8f", 0.1332, 0.3697, 0.5529], ["P", "8f", 0.2161, 0.4933, 0.8149], ["O", "8f", 0.0049, 0.0701, 0.377], ["O", "8f", 0.0501, 0.4235, 0.1953], ["O", "8f", 0.0944, 0.254, 0.6146], ["O", "8f", 0.1037, 0.0399, 0.8082], ["O", "8f", 0.1072, 0.0895, 0.9798], ["O", "8f", 0.1607, 0.4318, 0.0976], ["O", "8f", 0.1807, 0.3108, 0.3215], ["O", "8f", 0.1921, 0.2529, 0.5322], ["O", "8f", 0.2243, 0.0178, 0.7331], ["O", "8f", 0.2361, 0.3807, 0.912]], "relaxed_in": "r²SCAN", "starting_structure": "a calculated one from the Materials Project"}, "ground_state": {"method": "r²SCAN", "program": "dft", "energy_above_hull_meV_per_atom": 31, "band_gap_eV": 5.44, "magnetic_order": "none"}, "notes_on_the_results": {"notes": ["At their nearest, the two edges' k-points lie 0.18 Å⁻¹ apart.", "The gap with spin–orbit coupling is HSE06's, less the 0.02 eV that the coupling takes from the gap in r²SCAN on this structure."], "on_the_method": {"known_error": "In our tests on 19 crystals other than halides to which it gave over 6 eV, HSE06 missed the measured gap, mostly an edge of absorption, by 0.65 eV on average, and was usually too narrow."}}, "run_times": {"this_property": ["HSE06 single point with band energies (80 atoms, 9 k-points, bands at 3 k-points): 9.1 min on 32 vCPUs (AMD EPYC).", "r²SCAN+SOC single point with band energies (80 atoms, 12 k-points, with a search for the band edges over many further k-points): 2.3 h on 16 vCPUs (AMD EPYC).", "Together these used 42 vCPU-hours.", "Of these, the runs added for a study of the band edges with spin–orbit coupling (methods run: r²SCAN+SOC) used 37 vCPU-hours.", "A calculation may also rest on runs that weren't added for it."]}}